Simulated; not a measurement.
{"formula": "La2Au3Sb", "space_group": "Pmm2", "property": "electric field gradients and quadrupole couplings", "method": {"name": "r²SCAN", "program": "dft", "known_error": "These runs use's own PAW data, which differ from the ground state's."}, "notes": ["The gradients are for atoms at rest. Vzz is the tensor's principal value of largest size. A coupling is the size of eQVzz/h, for the isotope's tabulated quadrupole moment Q (Stone, IAEA, INDC(NDS)-0833, 2021). A site's number counts its element's sites in the structure's order.", "Spin–orbit coupling is left out, which can move the gradients at and beside Au and Sb. In our tests it moved some heavy elements' by next to nothing, and Bi's in Bi₂Se₃ by over half."], "caution": "Some of these results are doubtful; see the notes after them.", "structure": {"cell": {"a": 3.999, "b": 4.605, "c": 8.398}, "sites": [["La", "1a", 0, 0, 0], ["La", "1b", 0, 0.5, 0.4807], ["Au", "1c", 0.5, 0, 0.3262], ["Au", "1c", 0.5, 0, 0.6497], ["Au", "1d", 0.5, 0.5, 0.1552], ["Sb", "1d", 0.5, 0.5, 0.8247]], "relaxed_in": "r²SCAN", "starting_structure": "a calculated one from the Materials Project"}, "values": {"sites": {"La1": {"Vzz_1e21_V_per_m2": -2.4, "asymmetry": 0.75, "isotope": "139La", "quadrupole_coupling_size_MHz": 12.0, "highest_NQR_line_MHz": 2.41}, "La2": {"Vzz_1e21_V_per_m2": 1.69, "asymmetry": 0.69, "isotope": "139La", "quadrupole_coupling_size_MHz": 8.42, "highest_NQR_line_MHz": 1.71}, "Au1": {"Vzz_1e21_V_per_m2": 46.5, "asymmetry": 0.45, "Vzz_axis": "along a", "isotope": "197Au", "quadrupole_coupling_size_MHz": 615, "highest_NQR_line_MHz": 318}, "Au2": {"Vzz_1e21_V_per_m2": 32.0, "asymmetry": 0.52, "Vzz_axis": "along a", "isotope": "197Au", "quadrupole_coupling_size_MHz": 423, "highest_NQR_line_MHz": 221}, "Au3": {"Vzz_1e21_V_per_m2": 35.5, "asymmetry": 0.21, "Vzz_axis": "along a", "isotope": "197Au", "quadrupole_coupling_size_MHz": 469, "highest_NQR_line_MHz": 236}, "Sb": {"Vzz_1e21_V_per_m2": -21.4, "asymmetry": 0.33, "isotope": "121Sb", "quadrupole_coupling_size_MHz": 281, "highest_NQR_line_MHz": 82.5}}}, "ground_state": {"method": "r²SCAN", "program": "dft", "energy_above_hull_meV_per_atom": 65, "magnetic_order": "none"}, "notes_on_the_results": {"notes": ["By Löwdin's projections in the DFT code, Au1's d orbitals hold 9.64 electrons, and dxy + dx²−y² − (dxz + dyz)/2 − dz² is −0.01, with z along the axis of Vzz; Au2's d orbitals hold 9.64 electrons, and dxy + dx²−y² − (dxz + dyz)/2 − dz² is −0.06, with z along the axis of Vzz; Au3's d orbitals hold 9.64 electrons, and dxy + dx²−y² − (dxz + dyz)/2 − dz² is −0.02, with z along the axis of Vzz. These counts move charge from anions to cations, so they compare only between sites with like neighbours, and to about 0.03 electron. A positive imbalance makes Vzz more positive, but uneven p orbitals, which aren't counted, often outweigh it.", "The gradient at Au1, Au2 and Au3 is less sure than the known error says. Those of linear gold(I) were 11 to 38% too small, and those of square-planar gold(III) up to 1.9 mm/s off, most of all where the measured one is near zero.", "At La1, La2 and Sb, a coarser mesh of k-points may change the gradient by up to a quarter, or by 0.04 × 10²¹ V/m² where it is small.", "The remaining notes are on the crystal's structure and ground state.", "Another structure of this formula, one from Alexandria in space group Fmmm, lies 29 meV per atom below the crystal."]}, "run_times": {"this_property": ["r²SCAN single point with electric field gradients (6 atoms, 2,520 k-points): 2.7 min on 4 vCPUs (Intel Xeon).", "r²SCAN single point with electric field gradients on a coarser k-mesh as a check (6 atoms, 1,200 k-points): 82 s on 4 vCPUs (Intel Xeon).", "r²SCAN single point (6 atoms, 576 k-points): 45 s on 4 vCPUs (AMD EPYC).", "Together these used 19 vCPU-minutes."]}}